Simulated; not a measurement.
{"formula": "Rh3Pt3B2", "space_group": "Cmcm", "property": "electric field gradients and quadrupole couplings", "method": {"name": "r²SCAN", "program": "dft", "known_error": "These runs use's own PAW data, which differ from the ground state's."}, "notes": ["The gradients are for atoms at rest. Vzz is the tensor's principal value of largest size. A coupling is the size of eQVzz/h, for the isotope's tabulated quadrupole moment Q (Stone, IAEA, INDC(NDS)-0833, 2021). A site's number counts its element's sites in the structure's order.", "Spin–orbit coupling is left out, which can move the gradients at and beside Pt. In our tests it moved some heavy elements' by next to nothing, and Bi's in Bi₂Se₃ by over half."], "caution": "Some of these results are doubtful; see the notes after them.", "values": {"sites": {"Rh1": {"Vzz_1e21_V_per_m2": -0.81, "asymmetry": 0.6}, "Rh2": {"Vzz_1e21_V_per_m2": -0.96, "asymmetry": 0.14}, "Pt1": {"Vzz_1e21_V_per_m2": -7.66, "asymmetry": 0.12, "Vzz_axis": "along c"}, "Pt2": {"Vzz_1e21_V_per_m2": 7.9, "asymmetry": 0.24, "Vzz_axis": "towards a neighbouring B"}, "B": {"Vzz_1e21_V_per_m2": -0.55, "asymmetry": 0.07, "isotope": "11B", "quadrupole_coupling_size_MHz": 0.543, "highest_NQR_line_MHz": 0.272}}}, "structure": {"cell": {"a": 3.577, "b": 10.56, "c": 10.918}, "sites": [["Rh", "4c", 0, 0.1585, 0.25], ["Rh", "8f", 0, 0.1545, 0.5025], ["Pt", "4c", 0, 0.8502, 0.25], ["Pt", "8f", 0, 0.491, 0.6255], ["B", "8f", 0, 0.3091, 0.1161]], "relaxed_in": "r²SCAN", "starting_structure": "a calculated one from the Alexandria database"}, "ground_state": {"method": "r²SCAN", "program": "dft", "energy_above_hull_meV_per_atom": 54, "magnetic_order": "none"}, "notes_on_the_results": {"notes": ["By Löwdin's projections in the DFT code, Pt1's d orbitals hold 8.82 electrons, and dxy + dx²−y² − (dxz + dyz)/2 − dz² is +0.05, with z along the axis of Vzz; Pt2's d orbitals hold 8.89 electrons, and dxy + dx²−y² − (dxz + dyz)/2 − dz² is +0.09, with z along the axis of Vzz. These counts move charge from anions to cations, so they compare only between sites with like neighbours, and to about 0.03 electron. A positive imbalance makes Vzz more positive, but uneven p orbitals, which aren't counted, often outweigh it.", "The gradient at Pt1 and Pt2 is what is left of large parts that cancel.", "At Rh1, Rh2 and B, a coarser mesh of k-points may change the gradient by up to a quarter, or by 0.04 × 10²¹ V/m² where it is small.", "We haven't compared a gradient at Pt1 and Pt2 with measurement, so the known error doesn't cover it."]}, "run_times": {"this_property": ["r²SCAN single point with electric field gradients (16 atoms, 900 k-points): 2.2 min on 4 vCPUs (Intel Xeon).", "r²SCAN single point with electric field gradients on a coarser k-mesh as a check (16 atoms, 450 k-points): 39 s on 4 vCPUs (Intel Xeon).", "r²SCAN single point (16 atoms, 450 k-points): 25 s on 16 vCPUs (Intel Xeon).", "Together these used 18 vCPU-minutes."]}}